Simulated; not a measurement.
{"formula": "Li2TaNbO6", "space_group": "P4mm", "property": "Seebeck coefficient against doping and temperature", "of": {"carriers": "electrons"}, "method": {"name": "Boltzmann equation at a constant relaxation time, on r²SCAN's bands with spin–orbit coupling", "program": "The DFT code and BoltzTraP2 26.3.1"}, "notes": ["BoltzTraP2 interpolated the bands from 265 k-points that symmetry leaves distinct, and misses further points near the edges by about 1 meV.", "Each mass is that of one parabolic band with as many electrons and the same conductivity or Seebeck coefficient.", "While one sign of carrier conducts, the coefficient depends on how the relaxation time changes with energy, and not on its length. The second set of values has scattering in proportion to the density of states, which in doped crystals missed measurements by more, nearly always falling short, and sometimes had the wrong sign.", "The highest power factor is sought among the dopings of 10¹⁷ to 10²¹ per cm³ that give the coefficient the carriers' own sign, and leave the Fermi level within 0.5 eV of the gap.", "Doping only moves the Fermi level in the static crystal's bands, which is crude at 10²¹ per cm³. Phonon drag and polarons are left out, and whether the crystal can be so doped or so heated isn't calculated.", "The remaining notes are on the crystal's structure and ground state.", "The gap in r²SCAN is typically 20 to 30% too narrow, by our tests."], "caution": "Some of these results are doubtful; see the notes after them.", "structure": {"cell": {"a": 5.526, "c": 4.07}, "sites": [["Li", "2c", 0.5, 0, 0], ["Ta", "1a", 0, 0, 0.2643], ["Nb", "1b", 0.5, 0.5, 0.2705], ["O", "1a", 0, 0, 0.7101], ["O", "1b", 0.5, 0.5, 0.7084], ["O", "4d", 0.25, 0.25, 0.1854]], "relaxed_in": "r²SCAN", "starting_structure": "a calculated one from the Alexandria database"}, "values": {"net_doping_per_cm3": [1e+18, 1e+19, 1e+20, 1e+21], "seebeck_coefficient_microvolt_per_K": {"300 K": [-544, -347, -160, -27], "600 K": [-618, -420, -224, -53], "900 K": [-656, -458, -260, -77]}, "seebeck_coefficient_with_scattering_by_density_of_states_microvolt_per_K": {"300 K": [-495, -301, -136, -23], "600 K": [-593, -396, -207, -46], "900 K": [-639, -441, -246, -66]}, "seebeck_coefficient_by_axis_microvolt_per_K": {"a": {"300 K": [-544, -347, -161, -27], "600 K": [-618, -420, -224, -53], "900 K": [-656, -458, -260, -77]}, "c": {"300 K": [-478, -280, -88, -3], "600 K": [-540, -341, -145, -10], "900 K": [-577, -379, -182, -25]}}, "conductivity_over_relaxation_time_1e18_per_ohm_m_s": {"300 K": [0.052, 0.52, 5.1, 46], "600 K": [0.05, 0.5, 5.0, 45], "900 K": [0.049, 0.49, 4.8, 44]}, "conductivity_over_relaxation_time_by_axis_1e18_per_ohm_m_s": {"a": {"300 K": [0.078, 0.78, 7.7, 68], "600 K": [0.075, 0.75, 7.4, 67], "900 K": [0.073, 0.73, 7.2, 66]}, "c": {"300 K": [0.00074, 0.0071, 0.049, 0.081], "600 K": [0.00039, 0.0039, 0.031, 0.081], "900 K": [0.00026, 0.0026, 0.022, 0.079]}}, "fermi_level_above_the_conduction_band_bottom_eV": {"300 K": [-0.1, -0.04, 0.04, 0.28], "600 K": [-0.25, -0.13, 0.0, 0.28], "900 K": [-0.42, -0.24, -0.04, 0.27]}, "conductivity_mass_in_electron_masses": {"300 K": [0.54, 0.54, 0.55, 0.62], "600 K": [0.56, 0.56, 0.57, 0.63], "900 K": [0.58, 0.58, 0.58, 0.64]}, "seebeck_mass_in_electron_masses": {"300 K": [1.5, 1.5, 1.4, 0.89], "600 K": [1.3, 1.3, 1.3, 0.9], "900 K": [1.2, 1.2, 1.1, 0.89]}, "highest_power_factor_over_relaxation_time_1e10_W_per_m_K2_s": {"300 K": 13, "600 K": 27, "900 K": 40}, "doping_at_that_power_factor_per_cm3": {"300 K": 1e+20, "600 K": 2e+20, "900 K": 3e+20}, "seebeck_coefficient_at_that_power_factor_microvolt_per_K": {"300 K": -152, "600 K": -167, "900 K": -170}, "gap_of_these_bands_eV": 2.55}, "ground_state": {"method": "r²SCAN", "program": "dft", "energy_above_hull_meV_per_atom": 91, "magnetic_order": "none"}, "notes_on_the_results": {"notes": ["The bands have a gap of 2.55 eV, against a gap of 2.55 eV without spin–orbit coupling.", "Within 0.3 eV of their bottom, the conduction bands have minima at Γ (one valley).", "The values without an axis are for grains of all orientations side by side. It can conduct under 5% as well along c as it does at best, so the coefficient there is of little use."], "on_the_method": {"known_error": "In our only tests with gaps over 1 eV in r²SCAN, on three oxides and TiCoSb, whose gaps reach 2.2 eV, it fell short of all 14 measured coefficients, typically by a third."}}, "run_times": {"this_property": ["r²SCAN+SOC single point with band energies, 3 runs (10 atoms, 72 k-points): from 12 s (bands at 42 k-points) to 26 s (bands at 138 k-points) on 16 vCPUs (AMD EPYC), summing to 60 s.", "BoltzTraP2, band interpolation and Boltzmann transport (10 atoms, 12 bands, 265 irreducible k-points): 8 s on 4 vCPUs (Intel Xeon).", "BoltzTraP2, band interpolation and search for valleys (10 atoms, 12 bands, 265 irreducible k-points): 4 s on 4 vCPUs (Intel Xeon).", "Together these used 17 vCPU-minutes."]}}